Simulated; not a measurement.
{"formula": "EuMgRuH6", "space_group": "F-43m", "property": "refractive index and optical absorption", "method": {"name": "r²SCAN by independent particles, moved to HSE06's gap, without excitons, local fields, phonons or spin–orbit coupling", "program": "dft", "known_error": "Our tests don't cover a spectrum that fails its checks."}, "notes": ["The remaining notes are on the crystal's structure and ground state.", "r²SCAN can make the volume of a compound of divalent Eu 5% too small.", "r²SCAN puts europium's filled 4f states too high, so the real gap may be much wider than r²SCAN's.", "r²SCAN can choose the wrong magnetic order, or give one to a crystal that really has none."], "caution": "Some of these results are doubtful; see the notes after them.", "structure": {"cell": {"a": 7.071}, "sites": [["Eu", "4a", 0, 0, 0], ["Mg", "4b", 0.5, 0.5, 0.5], ["Ru", "4c", 0.25, 0.25, 0.25], ["H", "24g", 0.0093, 0.25, 0.25]], "relaxed_in": "r²SCAN", "starting_structure": "a calculated one, made by putting other elements into a structure from the Materials Project or the Crystallography Open Database and relaxing it with the learned potential PET-OMat"}, "values": {"refractive_index_at_589_nm": null, "onset_of_direct_absorption_at_1_per_μm_eV": null}, "ground_state": {"method": "r²SCAN", "program": "dft", "energy_above_hull_meV_per_atom": 39, "magnetic_order": "ferromagnetic"}, "notes_on_the_results": {"notes": ["The unshifted direct gap is under 0.15 eV. The dipoles grow as one over that gap, and a shift doesn't shrink them, so the absorption near the edge can be far too high. So none of the figures in these notes is given as a value.", "Optical spectrum by independent particles, in the DFT code with r²SCAN, without excitons, local fields, phonons or spin–orbit coupling. Every transition is moved up by 1.47 eV, which makes the least direct gap 1.61 eV, as in HSE06. The band gap in HSE06 is 1.59 eV, and without phonons nothing is absorbed between the two.", "The transition across r²SCAN's least direct gap, at X, is weak: its Kane energy 2|p|²/m is 0.10 eV, as a mean over polarisations. That is summed over the 4 transitions within about 0.03 eV of the lowest. No transition at that point up to 3.0 eV higher has a mean Kane energy of 1 eV. But absorption is strong just above that gap, from transitions at other k-points, so this one doesn't describe the edge, which is given no Kane energy.", "Averaged over polarisations, absorption reaches 1 per μm (10⁴ cm⁻¹) at 1.61 eV, which is 0.03 eV above the band gap of 1.59 eV, and 10 per μm at 1.65 eV. At 589 nm (2.10 eV) it is 18 per μm.", "Up to 9 eV, the mean ε₂, smoothed by 0.1 eV, has 6 peaks, of which the lowest in energy and the most prominent are 4.8 at 1.8 eV, 2.8 at 3.7 eV, 2.3 at 5.4 eV and 8.3 at 6.7 eV.", "With the ions held, the mean permittivity is 6.48 in the static limit, for a long-wave index of 2.55. At 589 nm the refractive index is 2.54. That photon's energy lies above the direct gap, so the index there is the real part of a complex one, and can change fast with the wavelength. The index doesn't rise from 656 nm to 486, where it is 2.77 and 1.83, so it has no Abbe number.", "Sunlight (AM1.5G) offers 25.9 mA/cm² above the band gap of 1.59 eV, of which a film 500 nm thick on a mirror, with no reflection at its front, absorbs 25.0. With only the radiative loss of a perfect absorber with that gap, the film's efficiency would be 29.6%.", "The shift exceeds the gap that it corrects, so the strength of the absorption near the edge is uncertain. In a magnet one shift for all transitions is crude, and those within an ion's own shell, which colour many such crystals, are missing. r²SCAN misplaces the f levels of Eu, so the transitions from or to them are unreliable."]}, "run_times": {"this_property": ["HSE06 single point with band energies (9 atoms, 5×5×5 k-mesh, bands at 4 k-points, spin-polarised): 26 s on 16 vCPUs (Intel Xeon).", "r²SCAN single point with independent-particle optics (9 atoms, 8×8×8 k-mesh, 68 bands, k·p interpolation between the k-points, spin-polarised): 58 s on 4 vCPUs (Intel Xeon).", "r²SCAN single point with independent-particle optics (9 atoms, 8×8×8 k-mesh, 1 k-point for the optics, 28 empty bands, spin-polarised): 44 s on 4 vCPUs (Intel Xeon).", "Together these used 14 vCPU-minutes."]}}